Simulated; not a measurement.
{"formula": "DyNi2Si2", "space_group": "I4/mmm", "property": "electric field gradients and quadrupole couplings", "method": {"name": "r²SCAN", "program": "our DFT code", "known_error": "In our tests on 74 crystals, 83 quadrupole couplings of various elements lay typically 10% from the measured ones, and within 25% four times in five, though small ones can be far off."}, "notes": ["In our tests on five metals of lanthanides with 4f in the core, each relaxed in both codes, our DFT code's and VASP's gradients at atoms other than the lanthanide and Pt differed by up to a quarter, and small ones and their asymmetries by more.", "The remaining notes are on the crystal's structure and ground state.", "Dy is calculated as trivalent, with its 4f electrons held in the core, so their moment and levels are left out. Its PAW file is pslibrary's, regenerated with an added f projector that was set by agreement with VASP."], "caution": "Some of these results are doubtful; see the notes after them.", "values": {"sites": null}, "structure": {"cell": {"a": 3.94, "c": 9.473}, "sites": [["Dy", "2a", 0, 0, 0], ["Ni", "4d", 0, 0.5, 0.25], ["Si", "4e", 0, 0, 0.3723]], "relaxed_in": "r²SCAN", "starting_structure": "a calculated one from the Materials Project"}, "ground_state": {"method": "r²SCAN", "program": "our DFT code", "energy_above_hull_meV_per_atom": 0, "magnetic_order_without_4f_moments": "none"}, "notes_on_the_results": {"notes": ["The gradients are for atoms at rest. Vzz is the tensor's principal value of largest size, in 10²¹ V/m², and η its asymmetry. C_Q is the size of eQVzz/h, for ⁶¹Ni, which has spin 3/2 and Q = +162 mb (Stone, IAEA, INDC(NDS)-0833, 2021). None is given as a value, since a gradient at Ni didn't settle.", "The gradient at Ni didn't settle, since its Vzz of about +0.12 changes by 0.08 on a coarser mesh of k-points.", "Vzz at other sites: Dy −1.47, Si +2.14. Vzz at Dy is unsure, since the 4f electrons are frozen as a round shell, which leaves out their own gradient.", "At another element's site that isn't called unsure, a coarser mesh of k-points may change the gradient by up to a quarter, or by 0.04 × 10²¹ V/m² where it is small."]}, "run_times": {"this_property": ["Our DFT code, r²SCAN single point with electric field gradients, 2 runs (5 atoms): 21 s (3,087 k-points) and 33 s (5,400 k-points) on 4 vCPUs (Intel Xeon)."]}}